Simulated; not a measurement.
{"formula": "GdIr2", "space_group": "Fd-3m", "property": "an error bar on a formation energy", "method": {"name": "BEEF-vdW's ensemble, starting from the crystal as relaxed in r²SCAN", "program": "VASP 6.6.1", "settings": {"compare": "elements"}, "run_in": "BEEF-vdW", "as_run": ["Energies in BEEF-vdW, by VASP. Each spread is one standard deviation over its ensemble of functionals, with the structures and densities held.", "The crystal was relaxed again in BEEF-vdW, from its ground state's magnetic order, and its volume grew by 3.1%."], "by_quantity": ["formation energy: BEEF-vdW, with its ensemble's spread"], "in_general": "The crystal, its elements and competing phases are relaxed in BEEF-vdW, which has an ensemble of variants (Wellendorff et al., 2012). All variants are GGAs with the same dispersion, so their spread misses shared errors. Of our 124 nonmagnetic compounds, 65% had a measured enthalpy within one spread. BEEF-vdW's formation enthalpies averaged 0.18 eV per atom too shallow for insulators, 0.12 for carbides, nitrides and borides, and about right for intermetallics. VASP gives the energies, their parts, forces and stresses, and ASE makes the ensemble's members from the parts. Our own scripts step the structures to their minima, take differences between phases, and work out the members' spread and shares."}, "notes": ["Energies in BEEF-vdW, by VASP. Each spread is one standard deviation over its ensemble of functionals, with the structures and densities held.", "It wasn't set against any competing phase.", "All the ensemble's functionals are GGAs, so its spread leaves out what a U or exact exchange would do to d or f electrons with moments. Our 124 test compounds had no moments."], "values": {"formation_energy_in_BEEF-vdW_in_eV_per_atom": -0.781, "spread_of_the_formation_energy_over_BEEF-vdW's_ensemble_in_eV_per_atom": 0.111}, "structure": {"origin_choice": 2, "cell": {"a": 7.565}, "sites": [["Gd", "8a", 0.125, 0.125, 0.125], ["Ir", "16d", 0.5, 0.5, 0.5]], "relaxed_in": "r²SCAN", "starting_structure": "a measured one from the Crystallography Open Database"}, "notes_on_the_results": {"notes": ["The crystal was relaxed again in BEEF-vdW, from its ground state's magnetic order, and its volume grew by 3.1%.", "Formation energy: −0.781 eV per atom, with a spread of 0.111, from hcp Gd (space group P6_3/mmc, antiferromagnetic in BEEF-vdW, unlike the real metal) and fcc Ir (space group Fm-3m)."], "on_the_method": {"uncertainty_of_the_calculation": {"formation energy": "0.11 eV per atom"}}}, "run_times": {"this_calculation": ["VASP, BEEF-vdW single point, 2 runs (6 atoms, spin-polarised): 59 s (4×4×4 k-mesh, light settings) and 2.0 min (432 k-points) on 16 vCPUs (AMD EPYC).", "The learned potential PET-OMat, finite-difference Hessian to precondition DFT's relaxation (6 atoms): 11 s on 4 vCPUs (AMD EPYC).", "VASP, BEEF-vdW relaxation (6 atoms, 6×6×6 k-mesh, spin-polarised, 4 steps): 4.8 min on 16 vCPUs (AMD EPYC).", "VASP, BEEF-vdW single point with its error ensemble, 3 runs: from 21 s (1 atom, 19×19×19 k-mesh) to 2.9 min (2 atoms, 2,025 k-points, spin-polarised) on 16 vCPUs (AMD EPYC), summing to 5.6 min.", "Together these used 3.6 vCPU-hours."]}}